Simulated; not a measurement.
{"formula": "ZrNi5", "space_group": "F-43m", "property": "the elastic constants, and the bulk, shear and Young's moduli, in a hybrid", "method": {"name": "small strains in a hybrid, starting from the crystal as relaxed in PBE0", "program": "dft", "run_in": "PBE0", "in_general": "The crystal is strained slightly along each independent direction, in the hybrid that relaxed it and its own magnetic order. Each cell's atoms are relaxed on a coarse k-mesh, and r²SCAN's change of stress on a fine one corrects for that, except in a magnetic or correlated insulator, or where a strain nearly closes r²SCAN's gap. The moduli are Hill's means at 0 K. The DFT code relaxes the crystal and each strained cell's atoms, and gives the stresses. Our own scripts combine them and fit the constants.", "caveats": ["Those differ slightly, which adds to the error of any difference between the runs, and can by itself fail a check."]}, "caution": "Some of these results are doubtful; see the notes after them.", "values": {"bulk_modulus_in_GPa": null, "shear_modulus_in_GPa": null, "Young's_modulus_in_GPa": null}, "structure": {"cell": {"a": 6.686}, "sites": [["Zr", "4a", 0, 0, 0], ["Ni", "4c", 0.25, 0.25, 0.25], ["Ni", "16e", 0.6226, 0.6226, 0.6226]], "relaxed_in": "PBE0", "starting_structure": "a calculated one from the Materials Project"}, "notes_on_the_results": {"notes": ["There are no reliable elastic constants in PBE0. A strained cell lies 12.6 meV per atom lower than it would if its stress were linear in the strain, so the stresses give no reliable elastic constants. That can happen where a strain lets an open shell's orbitals or spins settle into another state, or where the crystal is near an instability.", "A linear fit to the stresses all the same gives, in GPa, C₁₁ = 297, C₁₂ = 127, C₄₄ = 103 (atoms relaxed under strains of about 2%). Hill's mean of those gives a bulk modulus of 184 GPa and a shear modulus of 95.5 GPa. These numbers may be far off, and don't count as results."]}, "run_times": {"this_calculation": ["r²SCAN relaxation in a fixed cell for the elastic constants, 6 runs (6 atoms, 14×14×14 k-mesh, spin-polarised): from 40 s (3 steps) to 8.9 min (4 steps) on 16 vCPUs, summing to 25 min.", "PBE0 relaxation in a fixed cell for the elastic constants, 3 runs (6 atoms, 5×5×5 k-mesh, spin-polarised): from 66 s (1 step) to 6.1 min (5 steps) on 16 vCPUs (AMD EPYC), summing to 13 min.", "r²SCAN single point for the elastic constants, 10 runs (6 atoms, spin-polarised): from 6 s (5×5×5 k-mesh) to 40 s (6×6×6 k-mesh) on 4 vCPUs (Intel Xeon), summing to 4.1 min.", "r²SCAN single point for the elastic constants, 2 runs (6 atoms, 14×14×14 k-mesh, spin-polarised): 81 s to 2.3 min each on 4 vCPUs (Intel Xeon).", "r²SCAN single point for the elastic constants, 4 runs (6 atoms, 14×14×14 k-mesh, spin-polarised): 66 s to 2.5 min each on 16 vCPUs, summing to 7.1 min.", "PBE0 single point for the elastic constants, 2 runs (6 atoms, 6×6×6 k-mesh, spin-polarised): 11 to 16 min each on 16 vCPUs (Intel Xeon).", "Together these used 20 vCPU-hours."]}}